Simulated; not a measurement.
{"fragment": "SiCl3", "formula": "SiCl3", "covered_by": "O*, 9 in the cell, or 7.8 a nm²", "face": "NiSi₂(111)", "about": "Part of a network of reactions for the thermal atomic layer deposition of NiSi2 on itself. The slab was cut from the crystal at rev-vdW-DF2's lattice (a = 5.437 Å), and is 10.9 Å thick, with its lowest 50% of atoms held and Si outermost. In rev-vdW-DF2 it had the lowest surface energy of 18 endings of 9 low-index faces that aren't polar, each in its smallest cell, at chemical potentials midway between those of the film's equilibria with its two neighbouring solids. In rev-vdW-DF2's tests of this slab with Cl, CO and an adatom, a finer k-mesh than the energies' moved an energy of adsorption by up to 0.02 eV (2.5%), a wider cell (where the site was the same) by 0.009 eV (1.1%), and more held layers by 0.01 eV (1.2%), where the percentages are of those energies' mean size.", "method": "Plane-wave PAW DFT in our DFT code. rev-vdW-DF2 made the structures and vibrations, from starts that learned potentials proposed, and r²SCAN+rVV10, optB88-vdW and RPBE are single points on those structures. optB88-vdW is close kin to rev-vdW-DF2, so their agreement shows little. RPBE has no dispersion, so it binds large fragments too weakly, to the slab and to each other. A star marks what is adsorbed. Energies are electronic, with no zero-point energy unless they say so. PET-MAD ran with D3 dispersion. The slab is Ni36Si72, with its lowest 54 atoms held, in a cell of 1.15 nm² by 27.5 Å, with a dipole correction. Its k-mesh is 2×2 shifted for structures and 3×3 shifted for energies, which are extrapolated from a Gaussian smearing of 0.2 eV. Each energy had a search for lower electronic states. rev-vdW-DF2's also tested for a magnet, and the other methods have spin only where it found one. In a bond or a structure the slab's atoms are marked (s) and the layer's (l), and z is from the slab's highest atom under the layer alone. Atoms count as bonded within 1.22 times the sum of their covalent radii plus 0.1 Å, and hollows of different stacking aren't told apart. Wavenumbers are with the slab held still, so by the reduced mass the stretch of a bond to one of its atoms is too low, by up to about half where that atom is much the lighter. The layer is held still too, so the stretch of a heavy atom's bond to one of its light atoms can be several times too low. The layer's copies are spectators, and whatever the equation names is added to them. Every structure has that same count, which stay whole on the slab but are arranged anew, and its energy is taken against the layer alone, as its own search arranged it, which needn't be the lowest way. What is added can squeeze the spectators into the rest of a small cell, which can cost more than on a wide face at this coverage. Only a metal atom that is added, bare or in a complex, may bond to spectators, and not if one of its ligands is their like. Any other bond to one counts as another species, and so as another step. Whether such a layer would form, or last at a process's temperature, isn't tested here.", "the_layer_alone_in_rev-vdW-DF2": {"copies_by_their_bonds": {"O to 1 Ni and 1 Si": 5, "O to 2 Si": 3, "O to 1 Ni and 2 Si": 1}, "copies_under_a_slab_atom": 1, "it_rebuilds_the_face": "It moves atoms of the slab by up to about 1.8 Å."}, "known_errors": ["Against 9 binding energies of H, O and small molecules on Ru, Rh and Ir, derived from measurements, the mean absolute error was 0.33 eV (29% of the mean size) in rev-vdW-DF2, 0.49 (43%) in r²SCAN+rVV10, 0.33 (29%) in optB88-vdW and 0.29 (25%) in RPBE. In rev-vdW-DF2, all of them were too strong. RPBE's error is mostly that of NH₃ and two alkanes, which it binds too weakly or not at all. In rev-vdW-DF2, 7 differences between them of over 0.2 eV (0.61 on average) were 25% off, and 100% had the right sign. So rev-vdW-DF2 missed our pass mark (0.2 eV and 25%, with differences under 50% off and 85% right in sign). Trends between faces are barely tested. No measured case had a halogen, a precursor or a large ligand, or was on Mo or a compound.", "That check is of clean faces. Among spectators only two values were checked, water's binding among O on Ru and CO's barrier to burning among O on Rh (with 0.44 of a layer, against the measured 0.5), and the mean absolute error was 0.18 eV (20% of the mean size) in rev-vdW-DF2, 0.33 (37%) in r²SCAN+rVV10, 0.18 (21%) in optB88-vdW and 0.27 (30%) in RPBE. These are too few for a pass.", "A lower arrangement may exist. A fragment that is no step's reactant has seldom had such a start.", "Of 161 random states and tops on covered faces, a search twice as long from another seed found one lower by over 0.1 eV for 29 (18%), by 1.12 eV at most, and only a higher one for 25. It found one for 1 of the 2 that had none.", "In 14 random cases with no spin in the narrower cells, VASP's r²SCAN+rVV10 gave the saddles' heights over their two ends within 0.008 eV of this program's on average (1.0% of their mean size), and 0.04 eV at worst."], "search": "The learned potential PET-MAD relaxed 121 starts, and then 64 changes to the lowest. Some were set aside, as one of the slab's atoms left its site (34 starts); it bonded to a spectator (18 starts); it broke up (10 starts). Another learned potential relaxed the lowest again. DFT relaxed 4 of the proposed structures. The given state is from one that was taken from the path of a step.", "reaction": "3 HCl(g) + SiH4(g) → SiCl3* + 3.5 H2(g)", "its_energy_eV": {"covered": {"r²SCAN+rVV10": -2.88, "optB88-vdW": -2.83, "RPBE": -1.3, "signs": "agree"}, "clean": {"rev-vdW-DF2": -3.32, "r²SCAN+rVV10": -3.5, "optB88-vdW": -3.48, "RPBE": -2.31}}, "rise_from_the_clean_face_eV": {"r²SCAN+rVV10": 0.62, "optB88-vdW": 0.65, "RPBE": 1.01, "signs": "agree"}, "in_rev-vdW-DF2": {"bonded": "Si to 1 Ni and 1 Si", "bonded_on_the_clean_face": "Si to 1 Si", "bonds_to_the_slab_Å": {"Si2–Ni(s)": [2.33], "Si2–Si(s)": [2.88]}, "own_bonds_Å": {"Cl1–Si2": 2.08, "Si2–Cl3": 2.09, "Si2–Cl4": 2.08}, "bader_charge_e": -0.05, "bader_charges_e": {"Cl1": -0.71, "Si2": 2.05, "Cl3": -0.7, "Cl4": -0.7}, "work_function_eV": {"the_layer_alone": 5.63, "with_it": 5.78}, "wavenumbers_cm-1": "44 63 76 106 108 121 171 178 259 449 495 509", "to_the_nearest_spectators_Å": ["Cl1–O(l) 3.01", "Si2–O(l) 3.06", "Cl3–O(l) 3.65"], "structure_Å": "Cl1 0.00 0.00 1.52; Si2 -1.66 -1.07 0.88; Cl3 -1.35 -2.92 1.82; Cl4 -3.24 -0.15 1.87; Ni(s) -1.96 -1.14 -1.43; Si(s) 0.03 -2.43 -1.01; O(l) 2.07 1.84 0.34; O(l) -4.20 -2.79 0.67; O(l) -3.79 -5.52 1.03"}, "doubts": ["Some of these results are doubtful; see the notes after them."], "notes_on_the_results": {"doubts": ["SiCl3*, with the layer, moves an atom of the slab by about 2.27 Å, so it doesn't simply lie on the face as that was cut."]}, "run_times": ["a search for a fragment's layers with the learned potential PET-MAD (126 atoms): 10,019 s on 16 vCPUs (AMD EPYC).", "anneals by molecular dynamics, and relaxations with a learned potential, and not DFT (117 atoms): 36 s on one shared H100.", "relaxations with a learned potential, and not DFT, 2 runs (117 to 121 atoms): 1 s each on one shared H100.", "rev-vdW-DF2 relaxation of a slab in our DFT code, 9 runs (117 to 121 atoms): 44 to 311 s each on 16 vCPUs (AMD EPYC, Intel Xeon).", "rev-vdW-DF2 single point on a slab in our DFT code, with a search for lower electronic states, 5 runs (117 to 121 atoms): 35 to 1,071 s each on 16 vCPUs (AMD EPYC, Intel Xeon).", "a search for a fragment's poses with the learned potential PET-MAD (112 atoms): 646 s on 16 vCPUs (AMD EPYC).", "a search for a fragment's poses among spectators with the learned potential PET-MAD (121 atoms): 1,440 s on 16 vCPUs (AMD EPYC).", "r²SCAN+rVV10 single point on a slab in our DFT code, with a search for lower electronic states, 3 runs (117 to 121 atoms): 168 to 355 s each on 16 vCPUs (AMD EPYC, Intel Xeon).", "optB88-vdW single point on a slab in our DFT code, with a search for lower electronic states, 3 runs (117 to 121 atoms): 57 to 179 s each on 16 vCPUs (AMD EPYC, Intel Xeon).", "RPBE single point on a slab in our DFT code, with a search for lower electronic states, 3 runs (117 to 121 atoms): 59 to 85 s each on 16 vCPUs (AMD EPYC, Intel Xeon).", "rev-vdW-DF2 force constants of an adsorbate by finite differences in our DFT code (121 atoms): 491 s on 16 vCPUs (Intel Xeon)."]}